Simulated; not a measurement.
{"material": "amorphous SiO₂/largely crystalline HfO₂ with an oxide layer of 75% Ga and 25% Te", "family": "dipole layers between amorphous silica and largely crystalline hafnia", "design": {"dopant": "Te", "codopant": "Ga", "share": 75}, "added_cations_1e14_per_cm2": {"Ga": 5.44, "Te": 1.81}, "method": "Learned potentials made this structure. NEP89 quenched the two films, and PET-MAD relaxed them, and then, with every mass set to 25 u, melted the middle of the stack at 5000 K, held it at 3200 K for 4.5 ps, cooled it to 1400 K in 9 ps and then to 100 K, and relaxed it. r²SCAN at 500 eV (PAW, Γ point, dipole correction) then relaxed it for up to 12 steps, towards 0.12 eV/Å. Atoms tagged 0 stayed where the potentials put them, and those tagged 2 moved as one body. The undoped stacks' and crystalline oxides' values were calculated beforehand in the DFT code, with the same PAW files. A threshold shift is the vacuum step of a blank, which is the same stack with a layer of HfO₂, less this stack's.", "check_against_measurements": "This method missed its check: for six elements, differences between mean shifts were 0.32 V off, where 0.25 was allowed and predicting no change gives 0.44. That supports a large change's direction, and not its size. The other quantities are unchecked. No measured shift was compared for Ga. No measured shift was compared for Te.", "limits": "There is no silicon channel, gate metal or fixed charge, and the layer was put at the interface by hand. The potentials have no explicit long-range electrostatics. PET-MAD's energies favour large dipoles more than r²SCAN's do, so it probably exaggerates differences between layers. The slab's free faces can set its gap. The melt's height is fixed by an assumed volume for each oxide, which the added thickness mostly repeats.", "note": "This is one small glass. Its step scatters from glass to glass by 0.6 to 1.2 V, depending on the layer, so only the mean of many is a prediction. A state's shares are as the DFT code divides it among the atoms, and another division would give other shares.", "zero_of_the_shifts": "The blank only adds HfO₂ to HfO₂, which should shift nothing, yet its vacuum step lies 0.26 ± 0.05 V from that of the stack with no layer, for an unknown cause. So the zero of these shifts is unsure by about that much, and those from the blank were mostly more negative than the measured ones. This layer's mean shift is negative from the blank and positive from the stack with no layer, so the calculation doesn't show which way it moves a threshold.", "threshold_shift_of_all_cells_V": {"mean": -0.071, "standard_error": 0.067, "cells": 128, "mean_from_the_stack_with_no_layer": 0.193}, "r2SCAN": {"vacuum_step_hafnia_less_silica_eV": -2.449, "slab_gap_eV": 3.357, "highest_filled_state_shares": {"O": 0.95, "Si": 0.04, "Hf": 0.01, "Te": 0.0, "Ga": 0.0}, "lowest_empty_state_shares": {"O": 0.39, "Si": 0.0, "Hf": 0.61, "Te": 0.0, "Ga": 0.0}, "threshold_shift_V": 1.901, "largest_force_left_eV_per_angstrom": 0.072, "dopants": {"Ga": {"effective_coordination_number": 4.54, "oxygen_bond_angstrom": 1.904, "share_of_its_oxygens_on_Si": 0.23, "share_of_its_oxygens_on_Hf": 0.77}, "Te": {"effective_coordination_number": 3.25, "oxygen_bond_angstrom": 1.925, "share_of_its_oxygens_on_Si": 0.0, "share_of_its_oxygens_on_Hf": 0.71}}, "Si_O_Si_bridges": 43, "oxygens_on_one_Si": 10, "O_O_bonds": 0}, "structure_from_the_learned_potentials": {"cell_angstrom": [10.5, 10.5, 29.0], "elements": "O O Si Si O O O O O Si O O O Si Si Si O O Si O Si O O Si O Si O Si O O O O O O O Si Si O Si O Si Si Si O O O Si Si O Si O O O O Si O O Si O O O O O O Si O O O O O Si O Hf O O O O Hf Hf Hf O O O O O Hf O Hf O Hf O O O O Hf Hf O O Hf O O O Hf Hf Hf O O O O Hf O O Hf O O Hf Hf O O O O O O O O Hf O Hf O O O O Hf O O O Hf Hf O Hf O O Hf O O O O Te O O O O Ga O Ga O Ga O Te O Ga O Ga Ga O", "tags": "010111000101001111101011001110110110000000100001010000011011101101010011221212221111212121112222121211121222112221121122122111121112122122211212111111111111111111111", "positions_angstrom": [[4.548, 9.423, 6.294], [9.922, 3.533, 9.299], [1.286, 8.733, 8.903], [0.791, 2.754, 9.686], [8.987, 2.061, 12.117], [4.026, 0.151, 10.226], [8.358, 1.677, 8.465], [8.595, 7.397, 7.758], [8.01, 4.345, 7.57], [4.702, 6.518, 10.247], [7.079, 8.586, 5.805], [0.813, 1.902, 11.045], [4.397, 6.359, 8.681], [4.321, 5.8, 7.185], [4.972, 9.58, 11.046], [7.47, 2.711, 15.07], [8.818, 8.373, 10.32], [7.842, 3.754, 13.849], [7.686, 5.681, 10.946], [0.946, 1.65, 8.447], [9.352, 7.275, 9.206], [2.76, 8.645, 8.216], [6.023, 1.586, 9.685], [10.499, 1.58, 12.404], [8.089, 6.135, 5.578], [7.242, 4.876, 6.225], [8.116, 9.125, 13.022], [4.409, 1.674, 9.754], [0.057, 10.475, 12.476], [6.336, 0.711, 5.323], [4.474, 8.063, 10.706], [4.057, 2.787, 10.861], [6.229, 2.314, 7.362], [6.472, 1.931, 12.535], [2.672, 3.914, 12.825], [0.662, 1.818, 6.836], [0.393, 9.435, 6.229], [3.767, 2.085, 8.296], [6.037, 2.273, 5.764], [2.039, 2.406, 6.26], [8.977, 3.139, 8.034], [6.831, 1.205, 8.362], [0.897, 9.188, 11.985], [0.237, 0.528, 5.93], [6.647, 10.227, 7.742], [4.456, 2.57, 5.624], [3.451, 2.866, 6.879], [8.786, 8.098, 11.966], [1.895, 8.942, 5.787], [3.054, 4.012, 11.247], [9.952, 2.892, 6.751], [6.951, 3.549, 5.253], [3.434, 4.455, 7.161], [9.718, 8.455, 5.635], [8.378, 7.651, 6.17], [4.787, 5.754, 14.944], [1.901, 3.905, 10.061], [3.227, 8.516, 6.642], [10.389, 7.942, 12.276], [3.766, 5.486, 11.083], [4.77, 9.855, 12.677], [3.613, 6.975, 6.314], [7.828, 1.207, 14.776], [6.254, 6.164, 10.418], [6.135, 9.835, 6.244], [8.838, 5.873, 9.83], [0.512, 7.299, 9.08], [2.988, 3.064, 15.978], [0.296, 9.447, 7.842], [5.799, 5.492, 6.619], [7.688, 2.968, 12.39], [1.343, 9.337, 10.411], [1.412, 0.064, 22.218], [5.247, 8.818, 21.738], [6.385, 7.052, 20.028], [0.044, 0.068, 23.69], [1.242, 7.065, 20.096], [9.249, 1.814, 23.318], [1.412, 7.064, 22.216], [9.249, 8.812, 23.32], [8.846, 4.66, 18.526], [3.371, 2.245, 18.67], [1.579, 8.85, 18.229], [9.216, 10.344, 19.391], [5.292, 7.067, 23.696], [6.505, 5.376, 15.894], [8.104, 0.064, 23.746], [5.13, 5.476, 19.591], [2.524, 1.814, 21.934], [10.211, 5.539, 19.711], [0.992, 1.651, 17.97], [3.32, 1.205, 14.337], [0.045, 7.067, 23.691], [8.104, 3.564, 23.745], [3.996, 8.813, 23.321], [6.661, 7.064, 22.222], [6.148, 5.0, 17.779], [10.497, 5.32, 21.733], [2.409, 0.202, 18.411], [7.772, 1.814, 21.934], [3.925, 10.38, 19.723], [1.14, 0.13, 20.12], [4.557, 1.66, 15.974], [1.412, 3.564, 22.217], [5.199, 8.672, 19.613], [8.103, 7.063, 23.747], [5.292, 0.066, 23.695], [7.773, 5.315, 21.933], [7.542, 4.12, 11.292], [4.998, 1.677, 19.616], [7.775, 8.813, 21.934], [5.293, 3.566, 23.697], [3.996, 5.314, 23.323], [0.927, 5.581, 18.112], [5.574, 10.463, 15.088], [3.997, 1.813, 23.323], [6.716, 0.056, 13.18], [3.788, 0.073, 16.94], [10.498, 8.818, 21.734], [5.246, 5.319, 21.739], [3.868, 7.132, 19.967], [0.044, 3.565, 23.689], [2.852, 3.565, 23.745], [6.047, 1.79, 17.87], [3.862, 8.484, 14.975], [10.318, 1.686, 19.602], [6.128, 3.566, 19.981], [6.661, 0.063, 22.223], [6.417, 0.045, 20.02], [9.184, 7.162, 20.024], [9.532, 8.158, 17.643], [2.852, 0.064, 23.745], [2.526, 6.973, 18.387], [10.497, 1.819, 21.732], [2.525, 8.814, 21.93], [8.019, 3.599, 16.374], [9.248, 5.314, 23.319], [6.66, 3.564, 22.222], [5.246, 1.819, 21.739], [1.921, 3.659, 17.745], [3.43, 5.023, 18.555], [2.851, 7.064, 23.744], [10.334, 8.679, 19.531], [2.524, 5.314, 21.932], [6.529, 9.888, 11.134], [0.517, 3.854, 16.317], [6.439, 7.498, 16.049], [8.279, 8.261, 16.275], [4.432, 8.146, 17.815], [8.449, 2.071, 18.822], [7.023, 9.483, 17.471], [8.086, 6.628, 12.212], [5.145, 9.062, 16.335], [8.498, 6.156, 16.026], [7.328, 3.472, 18.316], [2.146, 8.976, 12.968], [3.383, 9.955, 13.828], [5.884, 3.131, 15.375], [3.184, 6.698, 14.63], [0.81, 3.537, 19.898], [7.611, 0.386, 18.579], [2.464, 6.55, 16.312], [2.223, 2.769, 14.209], [9.574, 4.774, 16.759], [0.575, 2.229, 13.746]]}, "structure_after_r2SCAN": {"cell_angstrom": [10.5, 10.5, 29.0], "elements": "O O Si Si O O O O O Si O O O Si Si Si O O Si O Si O O Si O Si O Si O O O O O O O Si Si O Si O Si Si Si O O O Si Si O Si O O O O Si O O Si O O O O O O Si O O O O O Si O Hf O O O O Hf Hf Hf O O O O O Hf O Hf O Hf O O O O Hf Hf O O Hf O O O Hf Hf Hf O O O O Hf O O Hf O O Hf Hf O O O O O O O O Hf O Hf O O O O Hf O O O Hf Hf O Hf O O Hf O O O O Te O O O O Ga O Ga O Ga O Te O Ga O Ga Ga O", "tags": "010111000101001111101011001110110110000000100001010000011011101101010011221212221111212121112222121211121222112221121122122111121112122122211212111111111111111111111", "positions_angstrom": [[4.548, 9.423, 6.294], [9.914, 3.513, 9.309], [1.286, 8.733, 8.903], [0.78, 2.73, 9.677], [8.95, 2.039, 11.988], [4.022, 0.036, 10.012], [8.358, 1.677, 8.465], [8.595, 7.397, 7.758], [8.01, 4.345, 7.57], [4.701, 6.444, 10.237], [7.079, 8.586, 5.805], [0.815, 1.838, 11.008], [4.397, 6.359, 8.681], [4.321, 5.8, 7.185], [4.905, 9.473, 10.893], [7.373, 2.332, 14.85], [8.791, 8.269, 10.321], [7.644, 3.572, 13.747], [7.68, 5.58, 10.862], [0.946, 1.65, 8.447], [9.358, 7.223, 9.184], [2.76, 8.645, 8.216], [6.015, 1.572, 9.685], [10.422, 1.466, 12.298], [8.089, 6.135, 5.578], [7.242, 4.876, 6.225], [8.012, 8.885, 12.974], [4.396, 1.594, 9.712], [-0.107, 10.359, 12.345], [6.336, 0.711, 5.323], [4.36, 7.949, 10.719], [3.98, 2.621, 10.881], [6.229, 2.314, 7.362], [6.421, 1.766, 12.386], [2.625, 3.838, 12.77], [0.662, 1.818, 6.836], [0.393, 9.435, 6.229], [3.767, 2.085, 8.296], [6.037, 2.273, 5.764], [2.039, 2.406, 6.26], [8.977, 3.139, 8.034], [6.831, 1.205, 8.362], [0.834, 9.098, 11.968], [0.237, 0.528, 5.93], [6.647, 10.227, 7.742], [4.456, 2.57, 5.624], [3.451, 2.866, 6.879], [8.774, 7.919, 11.938], [1.895, 8.942, 5.787], [3.05, 3.912, 11.201], [9.952, 2.892, 6.751], [6.951, 3.549, 5.253], [3.434, 4.455, 7.161], [9.718, 8.455, 5.635], [8.378, 7.651, 6.17], [4.839, 5.349, 14.457], [1.9, 3.872, 10.029], [3.227, 8.516, 6.642], [10.374, 7.811, 12.251], [3.829, 5.351, 11.07], [4.666, 9.855, 12.471], [3.613, 6.975, 6.314], [7.852, 0.883, 14.505], [6.266, 6.17, 10.406], [6.135, 9.835, 6.244], [8.838, 5.798, 9.762], [0.512, 7.299, 9.08], [2.974, 2.891, 15.726], [0.296, 9.447, 7.842], [5.799, 5.492, 6.619], [7.586, 2.844, 12.224], [1.35, 9.294, 10.423], [1.349, -0.415, 21.832], [5.184, 8.339, 21.353], [6.354, 6.586, 19.652], [-0.02, -0.412, 23.305], [1.217, 6.604, 19.71], [9.186, 1.334, 22.933], [1.348, 6.585, 21.831], [9.186, 8.333, 22.935], [8.796, 4.28, 18.209], [3.519, 1.735, 18.009], [1.506, 8.355, 17.824], [9.182, 9.895, 18.947], [5.229, 6.588, 23.311], [6.502, 4.945, 15.468], [8.04, -0.416, 23.361], [5.091, 5.024, 19.191], [2.46, 1.335, 21.549], [10.196, 5.106, 19.345], [1.025, 1.18, 17.644], [3.256, 0.991, 14.204], [-0.019, 6.587, 23.306], [8.04, 3.085, 23.36], [3.933, 8.333, 22.936], [6.597, 6.585, 21.837], [6.095, 4.576, 17.4], [10.433, 4.84, 21.348], [2.364, -0.334, 18.001], [7.708, 1.335, 21.549], [3.893, 9.928, 19.307], [1.081, -0.375, 19.744], [4.406, 1.361, 15.899], [1.348, 3.085, 21.832], [5.199, 8.206, 19.212], [8.04, 6.584, 23.362], [5.229, -0.414, 23.31], [7.709, 4.836, 21.548], [7.439, 4.016, 11.153], [4.998, 1.182, 19.239], [7.711, 8.334, 21.549], [5.229, 3.086, 23.312], [3.932, 4.834, 22.938], [0.868, 5.176, 17.688], [5.513, 10.166, 14.854], [3.933, 1.333, 22.938], [6.647, -0.142, 12.99], [3.615, -0.469, 16.468], [10.434, 8.339, 21.349], [5.182, 4.839, 21.354], [3.846, 6.691, 19.554], [-0.02, 3.086, 23.304], [2.788, 3.086, 23.36], [6.085, 1.219, 17.539], [4.023, 8.037, 14.559], [10.293, 1.211, 19.223], [6.087, 3.094, 19.6], [6.598, -0.416, 21.838], [6.394, -0.416, 19.656], [9.16, 6.698, 19.728], [9.414, 7.61, 17.342], [2.788, -0.416, 23.36], [2.507, 6.522, 17.965], [10.433, 1.34, 21.347], [2.462, 8.335, 21.545], [7.979, 3.167, 16.14], [9.185, 4.834, 22.934], [6.597, 3.085, 21.837], [5.182, 1.34, 21.354], [1.859, 3.221, 17.414], [3.348, 4.556, 18.261], [2.787, 6.584, 23.359], [10.276, 8.211, 19.149], [2.461, 4.835, 21.547], [6.478, 9.713, 10.97], [0.401, 3.323, 16.087], [6.445, 7.049, 15.704], [8.258, 7.797, 15.914], [4.414, 7.712, 17.433], [8.428, 1.66, 18.525], [6.979, 9.007, 17.127], [8.14, 6.418, 12.18], [5.17, 8.661, 15.985], [8.494, 5.724, 15.639], [7.327, 3.082, 17.992], [2.029, 8.897, 13.009], [3.43, 9.719, 13.769], [5.796, 2.681, 15.188], [3.245, 6.315, 14.2], [0.801, 3.073, 19.543], [7.57, -0.028, 18.17], [2.565, 6.116, 15.902], [2.199, 2.543, 14.013], [9.543, 4.388, 16.44], [0.518, 2.065, 13.648]]}, "run_times": ["melt and quench of 2 cells with the learned potential PET-MAD, 64 runs (165 atoms): 2,039 to 6,008 s each on 4 vCPUs (AMD EPYC, Intel Xeon).", "r²SCAN relaxation, 128 runs (165 atoms): 120 to 684 s each on 16 vCPUs (AMD EPYC, Intel Xeon).", "HSE06 single point, 4 runs (165 atoms): 611 to 783 s each on 16 vCPUs (AMD EPYC)."]}